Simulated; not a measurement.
{"formula": "CsRbSnTeS2", "space_group": "C2/m", "property": "electric field gradients and quadrupole couplings", "method": {"name": "r²SCAN+rVV10", "program": "our DFT code", "known_error": "In our tests on 74 crystals, 83 quadrupole couplings of various elements lay typically 10% from the measured ones, and within 25% four times in five, though small ones can be far off."}, "notes": ["The gradients are for atoms at rest. Vzz is the tensor's principal value of largest size. A coupling is the size of eQVzz/h, for the isotope's tabulated quadrupole moment Q (Stone, IAEA, INDC(NDS)-0833, 2021). A site's number counts its element's sites in the structure's order.", "Spin–orbit coupling is left out, which can move the gradients at and beside Sn and Te. In our tests it moved some heavy elements' by next to nothing, and Bi's in Bi₂Se₃ by over half.", "The remaining notes are on the crystal's structure and ground state.", "The gap in r²SCAN+rVV10 is typically 20 to 30% too narrow, by our tests."], "caution": "Some of these results are doubtful; see the notes after them.", "structure": {"cell": {"a": 14.398, "b": 7.273, "c": 10.6, "beta": 126.8}, "sites": [["Cs", "4i", 0.2262, 0, 0.8568], ["Rb", "4i", 0.4272, 0, 0.6357], ["Sn", "4i", 0.123, 0, 0.19], ["Te", "4i", 0.1076, 0, 0.4294], ["S", "4g", 0, 0.2496, 0], ["S", "4i", 0.305, 0, 0.2403]], "relaxed_in": "r²SCAN+rVV10", "starting_structure": "a calculated one from the Open Quantum Materials Database"}, "values": {"sites": {"Cs": {"Vzz_1e21_V_per_m2": 3.36, "asymmetry": 0.86, "isotope": "133Cs", "quadrupole_coupling_size_MHz": 0.279, "highest_NQR_line_MHz": 0.055}, "Rb": {"Vzz_1e21_V_per_m2": 2.3, "asymmetry": 0.66, "Vzz_axis": "at 66° to its shortest bond (to S)", "isotope": "87Rb", "quadrupole_coupling_size_MHz": 7.41, "highest_NQR_line_MHz": 3.96}, "Sn": {"Vzz_1e21_V_per_m2": -13.8, "asymmetry": 0.87}, "Te": {"Vzz_1e21_V_per_m2": 64.6, "asymmetry": 0.03}, "S1": {"Vzz_1e21_V_per_m2": -12.6, "asymmetry": 0.48, "isotope": "33S", "quadrupole_coupling_size_MHz": 21.2, "highest_NQR_line_MHz": 11.0}, "S2": {"Vzz_1e21_V_per_m2": 15.6, "asymmetry": 0.12, "isotope": "33S", "quadrupole_coupling_size_MHz": 26.2, "highest_NQR_line_MHz": 13.1}}}, "ground_state": {"method": "r²SCAN+rVV10", "program": "our DFT code", "energy_above_hull_meV_per_atom": 1, "magnetic_order": "none"}, "repeats": [{"of": "a calculation of field gradients", "report": ["Electric field gradients at Rb, by VASP in r²SCAN+rVV10, for the crystal at rest. Vzz is the tensor's principal value of largest size, in 10²¹ V/m², and η its asymmetry. C_Q is the size of eQVzz/h, for ⁸⁷Rb, which has spin 3/2 and Q = +133.5 mb. Every atom is held where it was in our DFT code's calculation of the field gradients.", "Rb: Vzz = +2.40 at 66° to its shortest bond (to S) and η = 0.65, so ⁸⁷Rb has C_Q = 7.75 MHz and its NQR line at 4.14 MHz.", "Vzz at other sites: Cs +3.40 (with η = 0.88, so of unsure sign), Sn −13.5 (with η = 0.86, so of unsure sign), Te +61.7, S1 −12.2, S2 +15.0.", "Spin–orbit coupling is left out, which can move the gradients at and beside Sn and Te.", "In our tests in r²SCAN, gradients of over 10²¹ V/m² differed between the two codes by 2.5% in the median, and by 14% or more at one site in ten.", "The number of sites follows from the structure, which the repeat holds, so it isn't checked."]}], "notes_on_the_results": {"notes": ["Where the asymmetry is near 1, Vzz's sign and axis say little."]}, "run_times": {"this_property": ["Our DFT code, r²SCAN+rVV10 single point with electric field gradients (12 atoms, 96 k-points): 7 s on 16 vCPUs (AMD EPYC)."]}}